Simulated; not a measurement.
{"formula": "CdSnP2", "space_group": "I-42d", "property": "sound speeds, the Debye temperature, and rough estimates of the thermal conductivity", "method": {"name": "Christoffel's equation for sound, starting from the crystal as relaxed in BLYP", "program": "dft", "run_in": "BLYP", "by_quantity": ["Debye temperature, longitudinal speed of sound, transverse speed of sound: BLYP, from the elastic constants"], "in_general": "The elastic constants, from strained cells in the ground state's own method, give the speeds and the Debye temperature. Cahill's model gives the conductivity of a glass, and Slack's formula a rough one for the crystal, with no scattering calculated and the anharmonicity guessed from Poisson's ratio. In our test on 51 measured crystals, with r²SCAN's elastic constants, Slack's was typically off by a factor of 2.6, either way. The ground state's own program gives the stresses. Our own scripts fit the elastic constants to them, and apply the published formulas."}, "structure": {"cell": {"a": 6.102, "c": 11.968}, "sites": [["Cd", "4a", 0, 0, 0], ["Sn", "4b", 0, 0, 0.5], ["P", "8d", 0.257, 0.25, 0.125]], "relaxed_in": "BLYP", "starting_structure": "a calculated one from the Materials Project"}, "values": {"longitudinal_sound_speed_of_a_polycrystal_in_km/s": 4.37, "shear_sound_speed_of_a_polycrystal_in_km/s": 2.51, "Debye_mean_of_the_sound_speeds_in_km/s": 2.76, "highest_sound_speed_in_any_direction_in_km/s": 4.66, "lowest_sound_speed_in_any_direction_in_km/s": 2.03, "acoustic_impedance_of_a_polycrystal_in_MRayl": 19.1, "Debye_temperature_from_the_elastic_constants_in_K": 271, "least_lattice_thermal_conductivity_at_300_K_by_Cahill's_model_in_W/(m_K)": 0.54, "lattice_thermal_conductivity_at_300_K_by_Slack's_formula_in_W/(m_K)": null}, "notes_on_the_results": {"notes": ["Sound, from the elastic constants by the DFT code's BLYP: in a polycrystal 4.37 km/s lengthwise and 2.51 in shear, from a bulk modulus of 47.0 GPa, a shear modulus of 27.4 GPa and a density of 4.37 g/cm³. Its acoustic impedance is 19.1 MRayl.", "The three waves' speeds in km/s are 4.06, 2.89 and 2.84 along a; 4.02, 2.89 and 2.89 along c. Over all directions they range from 2.03 to 4.66.", "Debye temperature: 271 K, from a mean speed of 2.76 km/s, which is over the single crystal's directions and weights the slowest waves most.", "Cahill's model gives 0.54 W/(m K) at 300 K for the conductivity that its lattice would have as a glass, which is roughly the least that it could have.", "In BLYP it is a metal, whose electrons carry and scatter heat, so Slack's estimate is left out."]}, "run_times": {"this_calculation": ["BLYP relaxation in a fixed cell for the elastic constants, 4 runs (8 atoms, 11×11×11 k-mesh, 5 steps): 35 s to 1.7 min each on 16 vCPUs, summing to 5.4 min."]}}